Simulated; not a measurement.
{"material": "amorphous Si₉₃Sr₇ oxide", "nominal_atomic_percent": {"O": 65.87, "Si": 31.74, "Sr": 2.39}, "how_its_cells_were_made": "The learned potential PET-MAD-S 1.6 cooled 6 melts of about 100 atoms (starting temperature 4100 to 4500 K) at 90 to 99 K/ps, with its pressure corrected to DFT's, to 45% of their starting temperature, and then to 300 K in a few ps. VASP, in r²SCAN+rVV10 without spin, then relaxed each glass's atoms and volume at 0 K. Springs kept the hot anions from pairing. So fast a quench leaves more disorder than a real glass has, and the composition may really crystallise or unmix.", "cell": "Number 6 of 6. One cell's values scatter about the glass's.", "atoms_in_the_cell": {"O": 66, "Si": 32, "Sr": 2}, "structure": {"method": "A learned potential's quench, last relaxed in r²SCAN+rVV10 by our DFT code.", "cubic_cell_side_angstrom": 11.53, "positions_angstrom": {"O": [[7.01, 9.84, 5.53], [5.91, 4.6, 4.95], [7.6, 0.32, 3.96], [2.43, 1.21, 6.66], [10.15, 1.54, 11.33], [4.96, 0.08, 8.06], [10.72, 4.77, 6.65], [6.91, 2.45, 2.55], [8.02, 0.21, 10.48], [3.39, 5.08, 4.33], [4.35, 0.27, 5.32], [0.35, 1.3, 1.85], [1.97, 3.39, 5.88], [3.88, 9.28, 9.03], [11.33, 0.83, 6.71], [0.86, 4.49, 3.8], [1.16, 1.37, 10.88], [10.51, 5.23, 2.09], [4.12, 6.82, 8.43], [5.12, 0.51, 2.86], [3.07, 8.38, 1.96], [7.56, 4.66, 1.27], [9.69, 1.05, 8.71], [10.3, 10.61, 10.46], [0.28, 11.32, 4.02], [11.14, 7.38, 6.99], [7.84, 6.74, 11.26], [4.82, 4.53, 9.69], [1.36, 10.3, 6.28], [1.44, 5.99, 5.88], [5.81, 2.04, 9.58], [9.31, 2.54, 6.58], [1.4, 11.5, 8.67], [7.25, 9.37, 0.22], [1.22, 8.89, 3.96], [0.51, 6.05, 0.04], [6.72, 7.06, 5.58], [7.35, 4.23, 10.22], [10.57, 9.41, 8.23], [5.89, 7.94, 10.08], [10.71, 8.03, 10.61], [8.62, 8.26, 6.83], [9.68, 4.89, 11.18], [4.49, 2.43, 6.97], [5.2, 4.49, 2.49], [0.42, 8.23, 1.48], [8.18, 4.9, 6.17], [1.59, 10.51, 1.87], [6.59, 0.94, 6.28], [9.83, 3.89, 4.33], [2.55, 0.92, 3.35], [1.75, 8.26, 10.64], [10.7, 6.32, 4.54], [3.49, 0.71, 10.15], [5.61, 11.13, 10.71], [10.6, 9.43, 5.48], [5.95, 5.32, 7.46], [7.17, 0.12, 1.39], [6.05, 8.55, 7.58], [8.92, 11.48, 6.34], [8.45, 8.75, 9.6], [0.22, 3.52, 0.51], [2.22, 2.56, 8.7], [3.32, 4.5, 7.54], [5.61, 3.15, 0.33], [4.34, 2.64, 4.15]], "Si": [[0.54, 7.67, 11.48], [6.68, 5.48, 6.04], [7.52, 11.39, 5.52], [11.01, 4.94, 0.57], [7.37, 8.15, 10.67], [4.69, 4.21, 3.99], [4.04, 1.08, 3.95], [1.65, 8.89, 2.35], [11.37, 6.12, 6.02], [2.87, 2.86, 7.17], [7.08, 8.44, 6.35], [9.47, 3.99, 5.93], [10.15, 8.68, 6.84], [6.33, 3.69, 1.68], [1.96, 4.71, 4.99], [5.0, 0.63, 9.58], [6.7, 0.86, 2.73], [5.89, 3.49, 10.3], [2.06, 1.21, 9.56], [7.05, 10.97, 11.49], [10.01, 9.18, 9.76], [0.08, 1.93, 0.39], [8.11, 5.14, 11.35], [5.01, 0.94, 6.66], [9.58, 0.51, 10.22], [4.53, 5.23, 8.25], [1.26, 0.24, 7.05], [1.2, 0.27, 2.76], [9.8, 1.1, 7.1], [4.99, 8.2, 8.74], [10.85, 4.96, 3.62], [0.49, 9.98, 4.9]], "Sr": [[3.59, 9.56, 11.51], [1.84, 8.37, 8.27]]}}, "density": {"method": "The volume that VASP's r²SCAN+rVV10 gave after the learned potential's quench.", "known_error": "It was 4% from the measured density (root mean square) in 45 oxide glasses and dense films.", "g_per_cm3": 2.31}, "thermal_conductivity": {"method": "Calculated by the harmonic theory of Allen and Feldman, in r²SCAN+rVV10 without spin, by our plane-wave PAW DFT code. That relaxed the cell's atoms again at its volume, to 0.003 eV/Å, and found its force constants by perturbation theory, at 500 eV and Γ. They were interpolated to 4×4×4 wavevectors, with the long-ranged forces of the Born charges. A mode's diffusivity sums its couplings to the others by the heat flux, and we gave that sum's delta function a Gaussian's standard deviation of 1.5 meV, which is four spacings of the lower half of the modes. The modes have Bose–Einstein statistics, and the structure is frozen at every temperature. Anharmonicity, the long free paths of sound waves, any electrons' heat and a film's interfaces are left out.", "known_error": "It usually reads low, and it failed its check on films. For about 55 bulk oxide glasses at room temperature, it gave a median 0.8 of the measured value, and 0.65 to 1.1 for eight in ten. About a quarter of those were measured as diffusivities, which we multiplied by our own heat capacities. For 19 oxide and nitride films the median was 0.8 too, but that range was 0.5 to 1.6, and it predicted the changes between one laboratory's films no better than assuming none. In–Zn and In–Ga–Zn oxides read 0.45 to 0.75, and no oxide of Hf or Zr could be checked. Other temperatures are nearly unchecked, and the cold values can be much lower still, as Si₃N₄'s was at 100 K.", "at_300_k_w_per_m_k": 0.919, "along_x_y_and_z_at_300_k_w_per_m_k": [0.882, 0.907, 0.968], "by_temperature_w_per_m_k": {"100 K": 0.466, "150 K": 0.64, "200 K": 0.762, "250 K": 0.851, "300 K": 0.919, "400 K": 1.01, "500 K": 1.07, "600 K": 1.11}}, "dielectric_response": {"method": "Perturbation theory in r²SCAN+rVV10 by our DFT code, on a shifted 2×2×2 mesh, with the ions' part from the harmonic modes at Γ. One soft mode can dominate that part in a cell.", "known_error": "These weren't themselves checked against measurements. In 356 oxide cells both constants were a median 2% above those of a method in VASP, whose static constant erred by about 25% against measured oxides. That one was 1.6 to 1.8 times too high for five of nine films with much La or Zr, and only 0.4 to 0.6 of the four highest measured constants, those of Nb₂O₅, SrTa₂O₆, LaLuO₃ and a bismuth borate.", "electronic_dielectric_constant": 2.16, "static_dielectric_constant": 4.47, "mean_born_charges_e": {"O": -1.62, "Si": 3.2, "Sr": 2.36}}, "run_times": ["r²SCAN+rVV10 relaxation, perturbation theory with a field and Allen–Feldman sums in our DFT code (100 atoms): 432 s on 16 vCPUs (AMD EPYC)."]}